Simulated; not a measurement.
{"molecule": "Si(NH2)2", "what": "How diamidosilicon ionises, takes up an electron and breaks into ions, in the gas", "formula": "H4N2Si", "ligands": {"NH2": "amido"}, "about": "Each species is calculated as one molecule in vacuum, in its lowest form found. Molecules are chosen to fill series, and some have never been made.", "series": ["The ions of M(NH2)2, in the gas", "The ions of Si(NH2)X, in the gas", "The ions of SiX2, in the gas", "The ions of SiHₙ(NH2)2, in the gas", "The ions of SiH₂₋ₙ(NH2)ₙ, in the gas", "The ions of SiMeₙ(NH2)2, in the gas", "The ions of SiMe₂₋ₙ(NH2)ₙ, in the gas", "The ions of SiFₙ(NH2)2, in the gas", "The ions of SiF₂₋ₙ(NH2)ₙ, in the gas", "The ions of SiClₙ(NH2)2, in the gas", "The ions of SiCl₂₋ₙ(NH2)ₙ, in the gas", "The ions of Si(NH2)ₙ, in the gas", "The ions of Si(NH2)₂₋ₙ(NMe2)ₙ, in the gas", "The ions of Si(NH2)₂₋ₙ(OMe)ₙ, in the gas", "Ions by the loss of NH2 from M(NH2)2, in the gas", "Ions by the loss of NH2 from Si(NH2)X, in the gas", "Ions by the loss of X from Si(NH2)X, in the gas", "Ions by the loss of X from SiX2, in the gas", "Ions by the loss of NH2 from SiHₙ(NH2)2, in the gas", "Ions by the loss of NH2 from SiMeₙ(NH2)2, in the gas", "Ions by the loss of NH2 from SiFₙ(NH2)2, in the gas", "Ions by the loss of NH2 from SiClₙ(NH2)2, in the gas", "Ions by the loss of NH2 from Si(NH2)ₙ, in the gas"], "method": {"program": "PySCF 2.15.1, with density fitting. Our own code converges most of its orbitals, by direct minimisation, moves the atoms, and does some of its sums in a faster order.", "structures": "Relaxed in ωB97X-D3(BJ) and def2-TZVP (def2-SVP on C and H past 12 atoms), with core potentials beyond Kr, and with diffuse s and p functions for an anion. Differences of its forces gave the harmonic vibrations. Hirshfeld's charges and spins rest on spherical, spin-restricted Hartree–Fock atoms in their ground configurations, with fractional fillings.", "search": "A neutral's shapes, conformers and spins were searched with the learned potential OrbMol-v2, and then with DFT. Each ion was relaxed in its likely spins, first in def2-SVP, from the neutral's structure, from forms that the potential proposed and, with up to 8 atoms, from stretched and bent ones. It's the lowest form that any start reached, even if its bonds changed. Other isomers weren't searched for, and may lie lower.", "energies": "Differences of single points on those structures, with all electrons and scalar relativity (X2C), in x2c-TZVPPall with diffuse s, p and d functions (on H, x2c-TZVPall with a diffuse s). Each electronic state is the lowest found in ωB97X-D3(BJ), and the other methods start from it. Open shells are unrestricted, and so is a singlet where that was found to lower it. The main method is ωB97M-V, whose VV10 term is added after convergence, and B2GP-PLYP is a double hybrid. Each species has the spin that is lowest in ωB97M-V, unless all three other functionals put another lower. PBE0, and r²SCAN more so, tend to spread a hole or an extra electron too widely, which makes such ions too stable. An anion counts only if it holds its electron, in ωB97M-V and at its own structure, since the energy of one that doesn't depends on the basis.", "CCSD(T)": "On BHandHLYP's determinant of the same state, in x2c-QZVPPall with diffuse s to f functions (on H, x2c-TZVPPall with diffuse s and p). The empty orbitals are cut to the natural ones with fillings over about 10⁻⁴, and MP2 adds the rest. The valence is correlated, with the outer core of groups 1 to 12 and the filled d shell of groups 13 and 14. It isn't extrapolated to a complete basis.", "shared_terms": "Every method's value includes the same spin–orbit shift, from two-component X2C with Boettger's screening, in a split-valence basis, with 30% exact and 70% non-collinear Slater exchange, whose spin part is scaled where a transition metal's spin would otherwise change. In tests that scaling itself lowered a state by up to 0.14 eV (2% of an ionisation energy), and which states had it isn't recorded. The shift can also miss much of a degenerate level's lowering, which matters most in small radicals of heavy metals. Adiabatic values and thresholds are for 0 K, with the same unscaled zero-point energies. Vertical ones have none. An affinity is positive where the anion lies below the neutral.", "neutrals_whose_search_was_refined_in_PBE0-D3(BJ)_in_dft": ["NH2"]}, "checks_against_measurements": ["On 58 measured vertical ionisation energies of main-group molecules (all closed-shell, and mostly halides, hydrides and organics), ωB97M-V is off by a mean of 0.14 eV (1.3%), which passes the limit of 3% that was set beforehand, as do its trends. It had no case like this one, so this counts as unchecked.", "On 34 measured adiabatic ionisation energies of main-group molecules (mostly small hydrides, halides and alkyls, and none of Ga, In, Sn or Zn), ωB97M-V is off by a mean of 0.16 eV (1.6%), which passes the limit of 3% that was set beforehand, as do its trends. It had no case like this one, so this counts as unchecked.", "On 16 measured thresholds of dissociative ionisation (of halomethanes, three hydrides and three carbonyls), ωB97M-V is off by a mean of 0.25 eV (2.1%), which passes the limit of 3% that was set beforehand, as do its trends. It had no case like this one, so this counts as unchecked.", "Vertical affinities and the other thresholds have no check of their own."], "check_of_the_search": "120 of these molecules, of up to 25 atoms, were drawn at random and calculated again from other starts, with twice the search. Of 63 main-group ones, 59 kept their ionisation energies and adiabatic affinity within 0.05 eV (about 0.5% of an ionisation energy), and in 1 a value changed by over 0.2 eV or only one search found the ion. Of 57 with a transition metal, 54 kept their ionisation energies and adiabatic affinity within 0.05 eV (about 0.5% of an ionisation energy), and in none a value changed by over 0.2 eV or only one search found the ion.", "check_in_a_second_code": "Psi4 1.11 repeated ωB97M-V's single points for 56 small molecules drawn at random, from its own first guess and with no search for the electronic state. Of 99 adiabatic ionisation energies and affinities, 88 agree within 0.02 eV (about 0.2% of an ionisation energy, or 1% of an affinity), and 9 differ by over 0.1 eV. In 8 of those Psi4's total energies are the higher, as they would be if it stopped in a higher state. The median difference is 0.3 meV. ", "doubts": ["Some of these results are doubtful; see the notes after them."], "ionisation": {"vertical_ionisation_energy": {"eV": {"ωB97M-V": 8.83, "PBE0-D3(BJ)": 8.66, "r²SCAN-D4": 8.53, "B2GP-PLYP-D3(BJ)": 8.71, "CCSD(T)": 8.84}, "agreement": "They agree on its sign, and span 0.31 eV (4% of ωB97M-V's).", "of_which_eV": {"spin–orbit": 0.0}}, "adiabatic_ionisation_energy": {"eV": {"ωB97M-V": 8.28, "PBE0-D3(BJ)": 8.08, "r²SCAN-D4": 7.97, "B2GP-PLYP-D3(BJ)": 8.13, "CCSD(T)": 8.28}, "agreement": "They agree on its sign, and span 0.31 eV (4% of ωB97M-V's).", "of_which_eV": {"zero-point": -0.01, "spin–orbit": 0.0}}, "the_ion's_relaxation_from_the_neutral's_structure_in_ωB97M-V_eV": -0.55, "the_orbital_that_is_emptied_in_ωB97M-V": {"percent_on": {"Si 3s": 41, "Si 3p": 39, "N 2p": 8, "H 1s": 6}, "rms_radius_Å": 1.5, "without_that_electron_it_is_a": "doublet"}}, "attachment": {"notes": ["At the neutral's structure, Si(NH2)2⁻ isn't bound in these calculations, so no vertical affinity is given.", "No form of Si(NH2)2⁻ was found that holds its electron and lies less than 1 eV above Si(NH2)2, in ωB97X-D3(BJ) and without zero-point energy."]}, "breaking": {"a_threshold_is": "The least energy that an electron has to bring, for two parts at rest in their lowest forms. An ion can appear later than that, since no barrier or rate of breaking is calculated, and attachment happens only at the molecule's resonances, which aren't calculated either. A negative threshold means that the step gives out energy. To break a bond into neutrals or an ion pair, an electron usually has to excite the molecule first, which can take several eV more than the energy given. Only the breaks that are listed were calculated, and another, such as one within a ligand or the loss of H2 or HX, may need less.", "breaks": [{"parts": [{"species": "Si(NH2)", "name": "amidosilicon", "spins": {"Si(NH2)": "doublet", "Si(NH2)⁺": "singlet", "Si(NH2)⁻": "triplet"}, "in_ωB97M-V_eV": {"adiabatic ionisation energy": 6.63, "adiabatic electron affinity": -0.07}}, {"species": "NH2", "name": "amino radical", "spins": {"NH2": "doublet", "NH2⁺": "triplet", "NH2⁻": "singlet"}, "in_ωB97M-V_eV": {"adiabatic ionisation energy": 11.11, "adiabatic electron affinity": 0.67}}], "thresholds": [{"bond dissociation energy at 0 K": "Si(NH2)2 → Si(NH2) + NH2", "eV": {"ωB97M-V": 4.34, "PBE0-D3(BJ)": 4.13, "r²SCAN-D4": 4.05, "B2GP-PLYP-D3(BJ)": 4.22, "CCSD(T)": 4.25}, "agreement": "They agree on its sign, and span 0.29 eV (7% of ωB97M-V's).", "of_which_eV": {"zero-point": -0.23, "spin–orbit": 0.0}}, {"dissociative ionisation": "e⁻ + Si(NH2)2 → Si(NH2)⁺ + NH2 + 2 e⁻", "eV": {"ωB97M-V": 10.97, "PBE0-D3(BJ)": 11.1, "r²SCAN-D4": 11.08, "B2GP-PLYP-D3(BJ)": 11.01, "CCSD(T)": 11.08}, "agreement": "They agree on its sign, and span 0.13 eV (1% of ωB97M-V's).", "of_which_eV": {"zero-point": -0.24, "spin–orbit": 0.0}, "dissociation_energy_of_Si(NH2)2⁺_into_these_in_ωB97M-V_eV": 2.68}, {"dissociative ionisation": "e⁻ + Si(NH2)2 → Si(NH2) + NH2⁺ + 2 e⁻", "eV": {"ωB97M-V": 15.45, "PBE0-D3(BJ)": 15.23, "r²SCAN-D4": 15.14, "B2GP-PLYP-D3(BJ)": 15.3, "CCSD(T)": 15.38}, "agreement": "They agree on its sign, and span 0.31 eV (2% of ωB97M-V's).", "of_which_eV": {"zero-point": -0.29, "spin–orbit": 0.0}, "dissociation_energy_of_Si(NH2)2⁺_into_these_in_ωB97M-V_eV": 7.16}, {"dissociative attachment": "e⁻ + Si(NH2)2 → Si(NH2)⁻ + NH2", "eV": {"ωB97M-V": 4.41, "PBE0-D3(BJ)": 4.03, "r²SCAN-D4": 3.89, "B2GP-PLYP-D3(BJ)": 4.27, "CCSD(T)": 4.22}, "agreement": "They agree on its sign, and span 0.52 eV (12% of ωB97M-V's).", "of_which_eV": {"zero-point": -0.26, "spin–orbit": 0.0}}, {"dissociative attachment": "e⁻ + Si(NH2)2 → Si(NH2) + NH2⁻", "eV": {"ωB97M-V": 3.67, "PBE0-D3(BJ)": 3.59, "r²SCAN-D4": 3.52, "B2GP-PLYP-D3(BJ)": 3.58, "CCSD(T)": 3.53}, "agreement": "They agree on its sign, and span 0.15 eV (4% of ωB97M-V's).", "of_which_eV": {"zero-point": -0.24, "spin–orbit": 0.0}}, {"ion pair": "e⁻ + Si(NH2)2 → Si(NH2)⁺ + NH2⁻ + e⁻", "eV": {"ωB97M-V": 10.3, "PBE0-D3(BJ)": 10.56, "r²SCAN-D4": 10.55, "B2GP-PLYP-D3(BJ)": 10.36, "CCSD(T)": 10.36}, "agreement": "They agree on its sign, and span 0.26 eV (3% of ωB97M-V's).", "of_which_eV": {"zero-point": -0.25, "spin–orbit": 0.0}}]}], "notes": ["In ωB97M-V the lowest dissociative ionisation here is e⁻ + Si(NH2)2 → Si(NH2)⁺ + NH2 + 2 e⁻, at 10.97 eV. It's the lowest in the other methods too.", "In ωB97M-V the lowest dissociative attachment here is e⁻ + Si(NH2)2 → Si(NH2) + NH2⁻, at 3.67 eV. It's the lowest in the other methods too."]}, "structures": [{"species": "Si(NH2)2", "spin": "singlet", "spins_relaxed": ["singlet", "triplet"], "starts_relaxed": {"by the learned potential": 38, "by DFT": 6}, "in_ωB97X-D3(BJ)": {"parts": [{"part": "Si", "count": 1, "Hirshfeld_charge_e": 0.18}, {"part": "NH2", "count": 2, "distances_Å": {"Si–N": 1.718}, "Hirshfeld_charge_e": -0.09}], "angles_degrees": {"N–Si–N": [100]}, "zero_point_energy_eV": 1.432, "harmonic_wavenumbers_cm⁻¹": "311 364 407 449 528 702 795 860 902 1584 1607 3595 3598 3701 3702", "atoms_Å": "Si 0.000 0.000 0.000; N -0.523 -0.499 -1.559; H 0.063 -0.356 -2.366; H -1.394 -0.948 -1.798; N -1.352 -0.489 0.941; H -1.364 -0.339 1.937; H -2.195 -0.938 0.615"}}, {"species": "Si(NH2)2⁺", "spin": "doublet", "⟨S²⟩_in_ωB97M-V": 0.75, "starts_relaxed": {"by the learned potential": 22, "by DFT": 5}, "in_ωB97X-D3(BJ)": {"parts": [{"part": "Si", "count": 1, "Hirshfeld_charge_e": 0.75, "Hirshfeld_spin": 0.81}, {"part": "NH2", "count": 2, "distances_Å": {"Si–N": 1.65}, "Hirshfeld_charge_e": 0.13, "Hirshfeld_spin": 0.1}], "angles_degrees": {"N–Si–N": [121]}, "zero_point_energy_eV": 1.427, "harmonic_wavenumbers_cm⁻¹": "154 275 373 517 552 729 830 944 1080 1560 1578 3555 3562 3653 3654", "atoms_Å": "Si 0.000 0.000 0.000; N 0.543 -1.492 -0.451; H 0.655 -2.272 0.187; H 0.718 -1.740 -1.416; N -0.093 0.427 1.592; H -0.530 1.285 1.901; H 0.346 -0.090 2.345"}}], "notes_on_the_results": {"doubts": ["The singlet of Si(NH2)⁻ lies too close to its triplet to be sure of its spin."]}, "run_times": ["search over shapes, conformers and spins, with the learned potential OrbMol-v2, 2 runs (4 to 7 atoms): 17 to 23 s each on 4 vCPUs (AMD EPYC).", "ωB97X-D3(BJ) relaxations of a neutral species, with its vibrations, and its single points in four functionals and with spin–orbit coupling, and its ions at that structure, its Hartree–Fock orbitals and its dipole in small fields, in PySCF, 3 runs (3 to 7 atoms): 36 to 147 s each on 4 vCPUs (AMD EPYC).", "CCSD(T) in a quadruple-zeta basis, in PySCF, 8 runs (3 to 7 atoms): 9 to 84 s each on 4 vCPUs (AMD EPYC, Intel Xeon).", "search over the ions' shapes, conformers and spins, with the learned potential OrbMol-v2, 3 runs (3 to 7 atoms): 16 to 35 s each on 4 vCPUs (AMD EPYC, Intel Xeon).", "ωB97X-D3(BJ) relaxations of a cation, with its vibrations, and its single points in four functionals and with spin–orbit coupling, in PySCF, 3 runs (3 to 7 atoms): 22 to 213 s each on 4 vCPUs (AMD EPYC).", "ωB97X-D3(BJ) relaxations of an anion, in PySCF (7 atoms): 136 s on 4 vCPUs (AMD EPYC).", "ωB97X-D3(BJ) relaxations of an anion, with its vibrations, and its single points in four functionals and with spin–orbit coupling, in PySCF, 2 runs (3 to 4 atoms): 26 to 112 s each on 4 vCPUs (AMD EPYC)."]}